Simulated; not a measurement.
{"formula": "Ir2S3", "space_group": "Pbcn", "property": "point defect", "of": {"defect": "interstitial Cu"}, "method": {"name": "HSE06 supercell at one k-point, with the atoms held where r²SCAN left them after a search in PBEsol, and corrected for its size", "program": "VASP 6.6.1, with our DFT code for the band gap and the permittivities, our DFT code for the step to the valence-band top, and pydefect 0.10.1 for the correction", "known_error": "This sort of defect wasn't checked systematically, but donors' levels deeper than 0.1 eV were 0.3 eV from measured ones on average, and anion vacancies' 0.5 eV. Any check of this hybrid's levels against measurement, here or in the notes, used r²SCAN's step from the supercell's highest filled level to the valence-band top. None was repeated with the hybrid's own step, which is used here. That step is calculated in our DFT code, and is taken to be the same in VASP."}, "notes": ["Charges from +3 to −1 were calculated, in a supercell of 80 atoms whose images lie 12.1 Å apart. There, at one mean-value k-point, away from Γ, VASP relaxed 14 defect structures with PBEsol, and then, with r²SCAN, the best at each charge that the defect held. A relaxation stops, often at its first step in the second functional, once it is predicted to gain under 4 meV more in the first or 8 meV in the second, and that gain is counted. One that runs out of steps may have up to 50 meV left. The size correction (after Kumagai and Oba) uses a static permittivity of 16.7 to 18.4 by axis.", "Where Cu has a partly filled d or f shell, its levels are less sure, since its structures and spins are r²SCAN's, and a hybrid too can misplace such a shell.", "Each charge's spin was chosen in PBEsol, at a k-point that splits degenerate levels, so a higher one may be the true one. Only its likeliest places were calculated, so a lower one may have been missed. Only the nearest neighbours are listed, so longer bonds may be left out."], "caution": "Some of these results are doubtful; see the notes after them.", "values": {"host_band_gap_eV": 1.78, "stable_charges": [1, 0], "further_charges_may_be_stable": true, "transition_levels": [{"charges": "+1/0", "above_valence_band_eV": null, "below_conduction_band_eV": null}]}, "structure": {"cell": {"a": 8.502, "b": 6.027, "c": 6.167}, "sites": [["Ir", "8d", 0.1078, 0.2493, 0.0297], ["S", "4c", 0, 0.5452, 0.25], ["S", "8d", 0.1502, 0.1093, 0.391]], "relaxed_in": "r²SCAN", "starting_structure": "a calculated one from the Materials Project"}, "ground_state": {"method": "r²SCAN", "program": "our DFT code", "energy_above_hull_meV_per_atom": 0, "magnetic_order": "none"}, "notes_on_the_results": {"notes": ["VASP then ran HSE06 on three of the defect's structures and on the perfect cell, with the atoms held. Those are the states that were stable in r²SCAN or might become so, and the hybrid hasn't tested any other charge. The valence-band top is the perfect cell's highest level, moved by HSE06's own step from its k-point to the true top, and the gap of 1.8 eV is HSE06's by our DFT code. These values leave out spin–orbit coupling, which narrows the ground state's gap by 0.04 eV. The step from the perfect cell's highest filled level to the valence-band top is 0.34 eV, by two HSE06 runs in our DFT code on r²SCAN's structures: the perfect supercell at its one k-point, and the crystal's own cell on a k-mesh. Having only one k-point shifts that level, usually downwards through the exact exchange, and counting the step from it cancels that error.", "A carrier is widely spread in the hybrid. In so small a cell its exchange with itself and the size correction then make its level too deep, so that isn't settled.", "A charge of −1 isn't counted, since its last carriers are probably the band's own, which only so small a cell holds near the defect.", "As the Fermi level rises through the gap, the defect's charge seems to go from +1 to 0, then −1. (+1/0) isn't settled, and came out 1.55 eV above the valence-band top and 0.23 eV below the conduction-band bottom. (0/−1) isn't settled, and came out 1.74 eV above the valence-band top and 0.04 eV below the conduction-band bottom.", "Counting from the valence-band top, the study from r²SCAN's energies, in the same gap, has (+1/0) shallow, about 0.053 eV from the conduction-band bottom by a hydrogen-like model.", "At a charge of +1, it has 3 S at 2.06 to 2.34 Å and 2 Ir at 2.42 to 2.49 Å. At a charge of 0, with one unpaired electron and 39% of the atoms' spin on three Ir, it has 3 S at 2.07 to 2.33 Å and 2 Ir at 2.42 to 2.50 Å. At a charge of −1, it has 3 S at 2.08 to 2.30 Å and 2 Ir at 2.44 to 2.52 Å.", "At a charge of 0 and −1 a carrier has a wide orbital, which in so small a cell gains up to 0.10 eV too much by exchange with itself, so it may be bound that much less.", "Another form of this crystal is 1 meV per atom lower, so this one may be unstable to a distortion that this supercell can't hold.", "The remaining notes are on the crystal's structure and ground state.", "At its size, the gap in r²SCAN is typically 20 to 40% too narrow, by our tests, and can be under half the real one."]}, "run_times": {"this_property": ["Our DFT code, r²SCAN single point (20 atoms, 36 k-points): 16 s on 4 vCPUs (AMD EPYC).", "Our DFT code, HSE06 single point with band energies (20 atoms, 64 k-points, bands at 3 k-points): 4.0 min on 16 vCPUs (AMD EPYC).", "Our DFT code, r²SCAN single point with band energies (20 atoms, 64 k-points, bands at 4 k-points): 18 s on 4 vCPUs (AMD EPYC).", "Our DFT code, r²SCAN DFPT Γ-point phonons, permittivity and Born charges with their ground state (20 atoms, 72 k-points, further k-points of its own for the field's response): 2.4 min on 16 vCPUs (AMD EPYC).", "pydefect, finite-size charge corrections, 17 runs: 2 to 3 s each on 4 vCPUs, summing to 43 s.", "Our DFT code, HSE06 single point of the perfect supercell for the step to the valence-band top (80 atoms, 1 k-point): 42 s on 16 vCPUs (Intel Xeon).", "Our DFT code, HSE06 single point with band edges for the step to the valence-band top (20 atoms, 48 k-points): 38 s on 16 vCPUs (Intel Xeon).", "Its runs, timed or not, include those on the perfect crystal, and the semilocal search for the defect's structures."]}}